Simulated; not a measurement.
{"formula": "La3RhIrPdSn3", "space_group": "P-6", "property": "relaxed structure and formation energy", "method": {"name": "r²SCAN", "program": "dft", "known_error": "On alloys and other crystals with few anions or none in our tests, it missed measured formation enthalpies by 0.05 eV per atom and volumes by 1.5% on average. Its competing phases and elements may have used any of our builds. Put on one zero, their energies agreed within 0.13 meV per atom in nine of ten, but about one magnetic run in fifty ended in another state."}, "notes": ["A learned potential took the relaxation's first steps, and DFT finished it. No distortion of lower symmetry was looked for, except any that an order of spins or orbitals brings, so the crystal may be unstable against one.", "The values with spin–orbit coupling rest on a further run, with no atom moved. All the others leave it out.", "The hull is built from a list of measured and predicted phases of these elements, in the same method. Most of those were relaxed by a learned potential and then loosely by DFT, which in a few left the potential's cell as it was.", "In our tests the cohesive energies of 22 transition metals missed by 0.4 eV per atom on average, and a compound carries its elements' errors in proportion.", "The states at the Fermi level are averaged over about 0.1 eV.", "Our list of phases has no other structure of this formula, so none was compared.", "r²SCAN puts grey tin, the reference for Sn, about 0.1 eV per atom too far below white tin, the metal (against the real difference in Mehl et al., arXiv:2010.07168). So a metal's formation energy can be about 0.1 eV too high for each Sn atom, as our fit to measured intermetallics also finds, with a wide scatter. That changes its energy above the hull only where elemental Sn is a competing phase."], "structure": {"cell": {"a": 7.6, "c": 4.21}, "sites": [["La", "3j", 0.0097, 0.4207, 0], ["Rh", "1a", 0, 0, 0], ["Ir", "1d", "1/3", "2/3", 0.5], ["Pd", "1f", "2/3", "1/3", 0.5], ["Sn", "3k", 0.0002, 0.7562, 0.5]], "relaxed_in": "r²SCAN", "before_relaxation": {"source": "a calculated one from the Open Quantum Materials Database", "space_group": "P-6", "cell": {"a": 7.625, "c": 4.225}, "sites": [["La", "3j", 0.0096, 0.4195, 0], ["Rh", "1a", 0, 0, 0], ["Ir", "1d", "1/3", "2/3", 0.5], ["Pd", "1f", "2/3", "1/3", 0.5], ["Sn", "3k", 0.0009, 0.7547, 0.5]]}}, "values": {"formation_energy_eV_per_atom": -0.956, "energy_above_hull_meV_per_atom": 0, "cohesive_energy_eV_per_atom": 5.2, "band_gap_eV": 0.0, "states_at_fermi_level_per_eV_per_atom": 0.56, "unenhanced_sommerfeld_coefficient_mJ_per_K2_per_mol_of_atoms": 1.32, "density_g_per_cm3": 9.26, "volume_Å3_per_atom": 23.4, "magnetic_order": "none", "formation_energy_with_spin_orbit_eV_per_atom": -0.951, "band_gap_with_spin_orbit_eV": 0.0, "states_at_fermi_level_with_spin_orbit_per_eV_per_atom": 0.54, "dimensions_of_bonding": 3, "is_polar": false, "nearest_neighbours_Å": {"Rh–Sn": 2.81, "Ir–Sn": 2.93, "Pd–Sn": 2.93, "La–Ir": 3.06}, "neighbours": {"La": "2 Ir at 3.06 Å, 2 Pd at 3.15 Å, 1 Rh at 3.16 Å, 6 Sn (2 at 3.34, 2 at 3.43 and 2 at 3.49 Å) and 2 La at 3.85 Å", "Rh": "6 Sn at 2.81 Å and 3 La at 3.16 Å", "Ir": "3 Sn at 2.93 Å and 6 La at 3.06 Å", "Pd": "3 Sn at 2.93 Å and 6 La at 3.15 Å", "Sn": "2 Rh at 2.81 Å, 1 Ir at 2.93 Å, 1 Pd at 2.93 Å, 2 Sn at 3.21 Å and 6 La (2 at 3.34, 2 at 3.43 and 2 at 3.49 Å)"}, "lowest_mixture_of_other_formulas": [{"formula": "La3RhIr2Sn3", "space_group": "P-62m", "share_of_atoms": 0.5, "formation_energy_eV_per_atom": -0.901, "structure_is_from": "OQMD"}, {"formula": "La3RhPd2Sn3", "space_group": "P-62m", "share_of_atoms": 0.5, "formation_energy_eV_per_atom": -0.993, "structure_is_from": "OQMD"}], "energy_above_that_mixture_meV_per_atom": -9}, "notes_on_the_results": {"notes": ["The formation energy is relative to double hcp La, fcc Rh, fcc Ir, fcc Pd (ferromagnetic in r²SCAN, unlike the real metal; the moments lower that metal by about 10 meV per Pd atom) and grey Sn.", "No lower state came from starting with parallel spins."]}, "run_times": {"relaxation_and_ground_state": ["The learned potential PET-MAD, first guess at the structure, which DFT may not use (9 atoms): 11 s on 4 vCPUs (Intel Xeon).", "r²SCAN single point, 5 runs (9 atoms): from 12 s (225 k-points, light settings) to 29 s (588 k-points) on 4 vCPUs (AMD EPYC), summing to 1.7 min.", "r²SCAN relaxation (9 atoms, 225 k-points, 5 steps): 12 s on 16 vCPUs (AMD EPYC).", "r²SCAN single point with band energies (9 atoms, 250 k-points, bands at 142 k-points): 19 s on 16 vCPUs (AMD EPYC).", "r²SCAN single point with density of states (9 atoms, 112 k-points, 896-point k-mesh for the density of states): 26 s on 4 vCPUs (AMD EPYC).", "r²SCAN+SOC single point with density of states (9 atoms, 112 k-points, 896-point k-mesh for the density of states): 30 s on 16 vCPUs (AMD EPYC).", "Together these used 26 vCPU-minutes."]}}